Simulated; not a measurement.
{"material": "amorphous Zr₅₁Ti₂₈La₂₁ oxide", "family": "optical oxide films and glasses", "design": {"base": "Zr", "second": "Ti", "second_percent": 28, "third": "La", "third_percent": 21, "fourth": null, "fourth_percent": 0}, "nominal_atomic_percent": {"La": 7.25, "O": 65.46, "Ti": 9.67, "Zr": 17.62}, "method": "One cell of this glass, which learned potentials quenched from the melt and DFT then relaxed. One cell's values scatter about the glass's. Springs kept the hot anions from pairing. So fast a quench leaves more disorder than a real glass has, and the composition may really crystallise or unmix. VASP then calculated the cells in r²SCAN+rVV10 at one k-point, without spin. A cell counts as relaxed if no force is over 0.15 eV/Å. A learned potential proposes how the ions follow a strain or a field, and directions in which it slides are pinned. That can leave one cell's modulus a fifth too high. The moduli are Voigt's averages, an upper bound. Neighbours are counted within 1.32 times the cation's usual distance to its three nearest anions, and their means are over the cations. The mean bond length averages each kind of bond's median. The formation energy is from the elements' crystals and molecules, whose runs had their own cutoff and k-meshes, with no correction. The electrons' responses are plain r²SCAN's. The spectrum is of independent electrons on a finer mesh, with the empty bands raised by HSE06's shift. Tauc's line is fitted where α is 30,000 to 200,000 per cm, and no gap is given where it ends well below the cells' lowest transitions. The index is at 633 nm, from ε∞ in a finite field, with that spectrum's dispersion.", "check_against_measurements": {"summary": "Against measurements on dense films and bulk glasses of oxides and oxynitrides, this method's mean error, and its root-mean-square error in a change, were: density 1% low and 5% (45 cases); Young's modulus 18% low and 21% (29 cases); index 1% high and 3% (34 cases); dielectric constant κ 3% low and 37% (76 cases); Tauc gap 13% low and 23% (31 cases, and 1 with no value). Over amorphous materials of all sorts, they were 1% high and 2% for 50 bond lengths, and 1% high and 13% for 53 coordination numbers. No formation energy or thermal conductivity was compared.", "properties": {"density": {"bar": "met", "least_change_taken_as_resolved": "12%"}, "Young's modulus": {"bar": "missed, with an error in a change of 21% (23% among films), against a bar of 11% and 64% for predicting no change", "least_change_taken_as_resolved": "26%"}, "refractive index": {"bar": "missed, with an error in a change of 4.1% among films, against a bar of 3.5% and 19% for predicting no change", "least_change_taken_as_resolved": "7%"}, "dielectric constant κ": {"bar": "missed, with an error in a change of 37% (45% among films), against a bar of 15% and 90% for predicting no change", "least_change_taken_as_resolved": "57%"}, "Tauc gap": {"bar": "missed, with an error in a change of 23%, against a bar of 9% and 39% for predicting no change", "least_change_taken_as_resolved": "26%"}, "mean bond length": {"bar": "missed, with an error in a change of 2.7% among films, against a bar of 2% and 22% for predicting no change", "least_change_taken_as_resolved": "4%"}, "mean coordination number": {"bar": "missed, with an error in a change of 13% (15% among films), against a bar of 10% and 69% for predicting no change", "least_change_taken_as_resolved": "17%"}}}, "known_limit": "In the comparison with measurements, five of nine films with much La or Zr had a calculated κ of 1.6 to 1.8 times the measured one, though two of LaLuO₃ had a third too little. So a rise in κ that comes from adding either may not be real.", "atoms_in_the_cell": {"La": 6, "O": 65, "Ti": 10, "Zr": 18}, "density_g_per_cm3": 5.12, "youngs_modulus_gpa": 111.144, "mean_coordination": 6.206, "mean_bond_length_angstrom": 2.168, "formation_energy_ev_per_atom": -3.597, "static_dielectric_constant": 23.081, "refractive_index": 2.17, "tauc_gap_ev": 4.712, "bulk_modulus_gpa": 99.375, "shear_modulus_gpa": 42.305, "electronic_dielectric_constant": 4.531, "hse06_gap_between_levels_at_gamma_ev": 4.736, "failures": [], "structure_from_the_learned_potential": {"cubic_cell_side_angstrom": 10.921, "positions_angstrom": {"La": [[8.617, 2.71, 4.163], [4.394, 5.217, 7.527], [1.674, 2.82, 9.844], [10.764, 7.789, 0.585], [6.723, 6.629, 10.497], [0.98, 0.543, 4.415]], "O": [[2.486, 0.936, 8.706], [8.55, 7.459, 3.896], [7.162, 4.843, 3.094], [8.892, 0.711, 10.75], [5.456, 7.443, 8.459], [9.84, 0.838, 3.206], [2.012, 10.755, 6.479], [9.338, 3.915, 6.284], [7.523, 9.054, 7.06], [5.261, 0.946, 5.684], [4.289, 4.069, 4.196], [1.825, 6.224, 1.321], [6.728, 3.628, 5.806], [1.639, 0.447, 2.197], [2.318, 9.161, 4.353], [9.947, 9.535, 4.994], [10.894, 1.634, 8.448], [1.799, 5.46, 3.755], [9.367, 9.313, 1.545], [10.666, 7.023, 9.072], [6.308, 2.197, 3.583], [9.371, 6.808, 6.413], [0.23, 4.495, 8.312], [3.576, 1.329, 3.8], [4.146, 7.503, 2.615], [2.832, 1.242, 0.291], [5.504, 9.3, 4.624], [4.515, 10.431, 1.87], [8.252, 2.879, 1.776], [2.736, 6.524, 8.993], [6.518, 4.354, 8.303], [8.622, 6.37, 1.044], [0.118, 7.561, 3.208], [3.553, 4.196, 9.58], [4.657, 2.158, 1.622], [10.015, 9.787, 7.738], [1.483, 2.893, 3.326], [3.709, 7.5, 6.339], [8.366, 6.015, 8.682], [2.548, 3.748, 1.154], [4.314, 7.311, 10.824], [6.363, 6.411, 6.165], [9.932, 4.756, 3.135], [7.13, 10.735, 2.243], [0.959, 7.643, 5.96], [6.47, 2.334, 10.897], [7.634, 0.146, 4.799], [8.392, 8.454, 9.973], [5.064, 1.597, 8.803], [6.195, 10.51, 10.216], [1.173, 2.646, 6.001], [6.404, 8.395, 1.068], [3.649, 9.782, 10.524], [10.818, 5.17, 0.114], [1.855, 8.721, 8.091], [3.871, 2.939, 6.491], [1.977, 8.756, 1.508], [8.84, 3.508, 9.808], [9.933, 1.312, 5.903], [5.37, 4.971, 0.801], [7.835, 1.288, 7.756], [2.222, 5.167, 6.565], [0.07, 2.7, 0.817], [0.759, 10.105, 10.375], [4.324, 9.739, 7.389]], "Ti": [[2.087, 10.368, 0.684], [2.835, 1.957, 2.199], [9.276, 2.353, 0.386], [9.915, 5.101, 9.513], [10.148, 7.733, 4.832], [5.285, 2.808, 5.101], [4.625, 8.625, 1.306], [2.482, 8.878, 6.134], [8.537, 5.933, 2.777], [10.597, 2.7, 6.959]], "Zr": [[7.799, 5.2, 6.783], [3.475, 5.407, 0.221], [6.242, 3.408, 1.81], [2.209, 7.415, 3.163], [0.795, 4.496, 2.049], [6.925, 2.527, 8.965], [4.869, 0.867, 10.874], [1.204, 6.509, 7.672], [5.69, 8.334, 6.334], [9.021, 8.032, 8.117], [8.791, 10.138, 3.286], [3.767, 8.371, 9.024], [2.434, 3.937, 4.95], [3.933, 0.911, 7.245], [5.518, 0.135, 3.667], [0.888, 10.652, 8.389], [8.532, 10.839, 6.568], [7.782, 9.99, 0.322]]}}, "structure_relaxed_by_dft": {"cubic_cell_side_angstrom": 10.901, "positions_angstrom": {"La": [[8.632, 2.709, 4.191], [4.276, 5.251, 7.585], [1.741, 2.914, 9.855], [10.736, 7.752, 0.604], [6.692, 6.577, 10.438], [0.967, 0.566, 4.406]], "O": [[2.469, 0.979, 8.709], [8.549, 7.388, 4.019], [7.195, 4.735, 3.229], [8.876, 0.69, 10.734], [5.412, 7.449, 8.376], [9.797, 0.848, 3.189], [2.064, 10.822, 6.44], [9.343, 3.968, 6.26], [7.563, 9.009, 7.022], [5.212, 0.933, 5.659], [4.314, 4.038, 4.186], [1.727, 6.19, 1.374], [6.727, 3.536, 5.924], [1.611, 0.438, 2.167], [2.443, 9.285, 4.255], [9.969, 9.555, 4.971], [10.883, 1.672, 8.473], [1.784, 5.398, 3.747], [9.294, 9.266, 1.586], [10.675, 7.012, 9.095], [6.319, 2.169, 3.635], [9.793, 6.895, 6.518], [0.23, 4.462, 8.287], [3.502, 1.337, 3.828], [4.014, 7.212, 2.423], [2.836, 1.239, 0.287], [5.552, 9.275, 4.549], [4.412, 10.329, 1.864], [8.288, 2.867, 1.754], [2.655, 6.615, 8.665], [6.444, 4.397, 8.372], [8.522, 6.332, 1.102], [0.09, 7.546, 3.129], [3.514, 4.466, 9.776], [4.687, 2.059, 1.685], [9.977, 9.832, 7.772], [1.408, 2.842, 3.351], [3.795, 7.505, 6.124], [8.364, 6.028, 8.633], [2.573, 3.709, 1.28], [4.22, 7.244, 10.7], [6.467, 6.398, 6.112], [9.906, 4.752, 3.16], [7.065, 10.721, 2.218], [1.181, 7.599, 5.574], [6.46, 2.309, 0.002], [7.615, 0.167, 4.81], [8.384, 8.416, 9.999], [5.0, 1.633, 8.829], [6.203, 10.496, 10.147], [1.193, 2.633, 6.042], [6.283, 8.367, 1.019], [3.632, 9.737, 10.466], [10.741, 5.125, 0.143], [1.765, 8.74, 7.843], [3.864, 2.953, 6.512], [1.988, 8.721, 1.529], [8.804, 3.508, 9.756], [9.907, 1.349, 5.934], [5.499, 4.973, 0.944], [7.771, 1.287, 7.767], [2.164, 5.164, 6.485], [0.109, 2.674, 0.77], [0.799, 10.013, 10.311], [4.29, 9.709, 7.299]], "Ti": [[2.093, 10.316, 0.683], [2.813, 1.925, 2.192], [9.284, 2.345, 0.338], [9.925, 5.119, 9.48], [10.186, 7.753, 4.816], [5.288, 2.794, 5.133], [4.512, 8.535, 1.256], [2.619, 8.946, 6.026], [8.486, 5.905, 2.84], [10.603, 2.744, 6.995]], "Zr": [[7.73, 5.105, 6.836], [3.552, 5.443, 0.621], [6.279, 3.339, 1.863], [2.136, 7.406, 3.281], [0.736, 4.452, 2.069], [6.879, 2.536, 8.977], [4.865, 0.837, 10.856], [1.066, 6.569, 7.424], [5.738, 8.292, 6.264], [9.033, 8.054, 8.151], [8.741, 10.147, 3.306], [3.702, 8.345, 8.925], [2.437, 3.887, 4.924], [3.888, 0.932, 7.225], [5.452, 0.14, 3.627], [0.898, 10.664, 8.354], [8.516, 10.85, 6.579], [7.749, 9.959, 0.339]]}}, "run_times": ["melt and quench on the learned potential PET-MAD-S 1.6 (with VASP's single points, to correct its pressure), 6 runs (98 to 104 atoms): 9,499 to 21,138 s each on 4 vCPUs (AMD EPYC).", "r²SCAN+rVV10 relaxation in VASP, 6 runs (98 to 104 atoms): 592 to 2,734 s each on 16 vCPUs (AMD EPYC, Intel Xeon).", "r²SCAN response to a field in VASP, 4 runs (98 to 104 atoms): 2,770 to 6,622 s each on 16 vCPUs (AMD EPYC).", "r²SCAN+rVV10 force constants in VASP, 4 runs (98 to 104 atoms): 723 to 1,391 s each on 16 vCPUs (AMD EPYC, Intel Xeon).", "r²SCAN+rVV10 elastic constants in VASP, 6 runs (98 to 104 atoms): 1,181 to 2,900 s each on 16 vCPUs (AMD EPYC).", "HSE06 levels in VASP, 4 runs (98 to 104 atoms): 234 to 763 s each on 16 vCPUs (AMD EPYC, Intel Xeon).", "r²SCAN optical spectrum in VASP, 4 runs (98 to 104 atoms): 1,167 to 1,685 s each on 16 vCPUs (AMD EPYC)."]}